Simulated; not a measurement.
{"formula": "Sr3Al2Sn2", "space_group": "Immm", "property": "Bader charges", "method": {"name": "r²SCAN, with Bader's analysis of the density", "program": "our DFT code", "known_error": "In our tests on over 100 crystals, our DFT code's and VASP's mean charges of an element differed by 0.01 e in the median, and by about 0.3 e at most, in perchlorates, where our DFT code's match a calculation with all the electrons."}, "notes": ["A Bader charge is not an oxidation state: in a salt it's usually smaller, and in an alloy it also counts how the atoms share the space.", "Our own script averages the atoms' charges, and gives any maximum of the density on a bond between two like atoms of a non-metal or metalloid to those atoms.", "Electrons between the atoms, as in an electride, count as an atom's unless the density has a maximum there.", "The values leave out spin–orbit coupling."], "caution": "Some of these results are doubtful; see the notes after them.", "structure": {"cell": {"a": 4.493, "b": 4.989, "c": 19.94}, "sites": [["Sr", "2a", 0, 0, 0], ["Sr", "4j", 0.5, 0, 0.1824], ["Al", "4i", 0, 0, 0.4367], ["Sn", "4j", 0.5, 0, 0.3592]], "relaxed_in": "r²SCAN", "starting_structure": "a measured one from the Crystallography Open Database"}, "values": {"mean_charges_e": {"Sr": 1.35, "Al": null, "Sn": -2.11}, "mean_basin_volumes_Å3": {"Sr": 22.6, "Al": 23.2, "Sn": 52.7}, "electrons_outside_the_atoms_per_formula_unit": null}, "ground_state": {"method": "r²SCAN", "program": "our DFT code", "energy_above_hull_meV_per_atom": 0, "magnetic_order": "none"}, "notes_on_the_results": {"notes": ["The density has maxima away from the nuclei, whose 0.53 electrons per formula unit belong to no atom.", "Some are so faint that a small change of the density could remove them. Al has +0.35 e with them and about +0.09 without, so its charge is not settled."]}, "run_times": {"this_property": ["Our DFT code, r²SCAN single point with Bader charges (7 atoms, 384 k-points): 22 s on 4 vCPUs (Intel Xeon)."]}}